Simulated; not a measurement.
{"formula": "Mn2O3", "space_group": "Pbca", "property": "relaxed structure and ground state", "method": {"name": "PBEsol", "program": "dft", "in_general": "The crystal is relaxed with density functional theory in a plane-wave PAW code, using PBEsol, a GGA functional, with spin. DFT starts from a learned potential's guess (PET-MAD or PET-OMat) where that lies near the starting structure, and from the starting structure too where the guess goes far. A few collinear magnetic orders are tried wherever a moment survives, and the relaxation keeps the starting symmetry unless such an order lowers it. All this is at 0 K, for perfectly ordered crystals, without zero-point energy, spin–orbit coupling, a Hubbard U or long-range dispersion forces.", "caveats": ["The ground state's runs didn't search the filling of the open d or f shell, so a state of lower energy, perhaps with a gap, may have been missed."]}, "caution": "Some of these results are doubtful; see the notes after them.", "structure": {"cell": {"a": 9.299, "b": 9.319, "c": 9.242}, "sites": [["Mn", "4a", 0, 0, 0], ["Mn", "4b", 0, 0, 0.5], ["Mn", "8c", 0.0018, 0.249, 0.2181], ["Mn", "8c", 0.217, 0.001, 0.7508], ["Mn", "8c", 0.2492, 0.7187, 0.0008], ["O", "8c", 0.0783, 0.622, 0.1443], ["O", "8c", 0.0842, 0.127, 0.8559], ["O", "8c", 0.1236, 0.6444, 0.4193], ["O", "8c", 0.1241, 0.1433, 0.5794], ["O", "8c", 0.1437, 0.5816, 0.8741], ["O", "8c", 0.1479, 0.0858, 0.1313]], "relaxed_in": "PBEsol", "starting_structure": "a measured one from the Crystallography Open Database", "before_relaxation": {"space_group": "Pbca", "cell": {"a": 9.405, "b": 9.423, "c": 9.416}, "sites": [["Mn", "4a", 0, 0, 0], ["Mn", "4b", 0, 0, 0.5], ["Mn", "8c", 0.0059, 0.2475, 0.2152], ["Mn", "8c", 0.2147, 0.0013, 0.753], ["Mn", "8c", 0.2456, 0.7149, 0.0046], ["O", "8c", 0.0805, 0.6276, 0.1492], ["O", "8c", 0.0851, 0.1299, 0.8557], ["O", "8c", 0.1241, 0.6469, 0.4196], ["O", "8c", 0.1343, 0.1471, 0.5869], ["O", "8c", 0.1443, 0.5824, 0.8745], ["O", "8c", 0.1503, 0.0847, 0.133]]}}, "values": {"volume_Å3_per_atom": 10.01, "density_g_per_cm3": 5.24, "formation_energy_eV_per_atom": -1.631, "band_gap_eV": 0.0, "magnetic_order": "ferrimagnetic", "net_spin_moment_μB_per_formula_unit": 0.38, "largest_atomic_spin_moment_μB": 3.2}, "measured": ["Measured at an unlisted temperature: a = 9.405 Å, b = 9.423 Å and c = 9.416 Å (Geller, Acta Crystallographica B, 1971; COD 9007520). The relaxed volume is 4.0% smaller. In the measured cell, the relaxed fractional coordinates put every atom within 0.13 Å of its measured place. One Mn atom's 6 nearest O in the measured crystal lie at a mean of 2.00 Å, and in the relaxed one the same atoms lie at a mean of 1.91 Å. Either the calculation or the measurement may be at fault, since published coordinates are often much less sure than the cell."], "notes_on_the_results": {"notes": ["Relaxed Mn₂O₃: space group Pbca, which is within 0.1 Å of space group Ia-3, 80 atoms in the primitive cell, 10.01 Å³ per atom, 5.24 g/cm³", "Neighbours: Mn1 has 6 O (2 at 1.92, 2 at 1.95 and 2 at 2.00 Å) [MnO₆ octahedron, angles 84 to 96°]. Mn2 has 6 O (2 at 1.90, 2 at 1.91 and 2 at 1.93 Å) [MnO₆ octahedron, angles 85 to 95°]. Mn3 and Mn5 have 6 O at 1.88 to 2.26 Å. Mn4 has 6 O (4 at 1.86 to 1.99 and 2 at 2.24 Å). O1, O2, O3, O4 and O5 have 4 Mn (3 at 1.88 to 1.99 and 1 at 2.22 to 2.26 Å). O6 has 4 Mn at 1.86 to 2.19 Å. The shortest Mn–Mn distance is 3.06 Å.", "Formation energy: −1.631 eV per atom, from α-Mn (space group I-43m, taken as ferrimagnetic, unlike the real metal) and O₂ molecules.", "Magnetism: undecided, since the lowest states are too close to rank with confidence. One has opposed spins and no net moment, and the results here are for another, which is ferrimagnetic, with a net moment of 0.38 μB per formula unit (μ₀M = 0.088 T). Spins are opposed in half of the Mn1–Mn4 pairs at 3.06 Å and in half of the Mn2–Mn4 pairs at 3.07 Å. The moments within atomic spheres, whose radii are about 0.4 of each atom's shortest bond and so grow with it, are Mn1 3.20 and −2.01; Mn2 2.31 and −2.05; Mn3 3.20 and −2.98; Mn4 −2.90 and −2.98; Mn5 3.13; O1 0.04; O2 0.03; O3 −0.02 and −0.05; O4 −0.02 and −0.05; O5 ±0.05; O6 ±0.06 μB.", "This is the lowest state found from 96 collinear starts. On one structure close to the final one, rougher runs with fewer k-points give the states these energies in meV per Mn, by the share of pairs that are opposed: all of Mn1–Mn4 at 3.06 Å, none of Mn2–Mn4 at 3.07 Å, all of Mn3–Mn5 at 3.08 Å, all of Mn2–Mn3 at 3.49 Å, none of Mn2–Mn4 at 3.50 Å and none of Mn1–Mn5 at 3.50 Å, −75; this order (half of Mn1–Mn4 at 3.06 Å, half of Mn2–Mn4 at 3.07 Å, half of Mn3–Mn5 at 3.08 Å, all of Mn2–Mn3 at 3.49 Å, half of Mn2–Mn4 at 3.50 Å and half of Mn1–Mn5 at 3.50 Å), −73; none of Mn1–Mn4 at 3.06 Å, all of Mn2–Mn4 at 3.07 Å, none of Mn3–Mn5 at 3.08 Å, all of Mn2–Mn3 at 3.49 Å, none of Mn2–Mn4 at 3.50 Å and all of Mn1–Mn5 at 3.50 Å, −73; parallel, 0. With each relaxed and with the full k-points, this state lies 57 meV per Mn below parallel spins. The order that is lowest in the list has no final run to set against this one, so the pattern of the opposed spins is in doubt. The list leaves out further states, from −69 up.", "This order drops a symmetry axis through the Mn ions, whose partly filled d level can then take a filling of its orbitals that parallel spins may have missed. So its difference from parallel spins may not be a coupling of the spins and isn't counted as one, and the order is in doubt.", "This order shifts atoms by up to 0.07 Å, which is averaged out in the structure above. Before that averaging, half of Mn1 has 6 O (2 at 1.89, 2 at 1.91 and 2 at 1.94 Å) and half has 6 O (2 at 1.94, 2 at 2.00 and 2 at 2.06 Å); half of Mn4 has 6 O at 1.84 to 2.26 Å and half has 6 O (4 at 1.88 to 1.97 and 2 at 2.22 to 2.28 Å); half of Mn5 has 6 O (4 at 1.89 to 1.99 and 2 at 2.25 to 2.26 Å) and half has 6 O at 1.89 to 2.26 Å.", "Band gap (PBEsol): none, so it is a metal. The density of states at the Fermi level, averaged over about 0.1 eV, is 0.37 per eV per atom. Its spin polarisation is 17%, in favour of the majority spin. It isn't a half-metal: the minority spin has a gap of 0.39 eV, but the Fermi level lies 0.14 eV above it."], "on_the_method": {"caveats": ["The order that is lowest in the list has no final run to set against this one, so the pattern of the opposed spins is in doubt.", "This order drops a symmetry axis through the Mn ions, whose partly filled d level can then take a filling of its orbitals that parallel spins may have missed. So its difference from parallel spins may not be a coupling of the spins and isn't counted as one, and the order is in doubt."]}}, "run_times": {"this_calculation": ["The learned potential PET-OMat, first guess at the structure, which DFT may not use (80 atoms): 12 s on 4 vCPUs (Intel Xeon).", "PBEsol single point, 102 runs (spin-polarised): from 11 s (80 atoms, 3×3×3 k-mesh, light settings) to 5.0 min (160 atoms, 18 k-points, light settings) on 16 vCPUs, summing to 1.8 h.", "PBEsol relaxation, 16 runs (80 atoms, spin-polarised): from 2.4 min (54 k-points, 8 steps) to 17 min (54 k-points, 20 steps) on 16 vCPUs, summing to 1.9 h.", "PBEsol single point (80 atoms, 3×3×3 k-mesh, spin-polarised, light settings): 3.9 min on 16 vCPUs (AMD EPYC).", "PBEsol relaxation, unconverged (80 atoms, 54 k-points, spin-polarised, 30 steps): 8.7 h on 16 vCPUs (Intel Xeon).", "PBEsol relaxation (80 atoms, 108 k-points, spin-polarised, 2 steps): 64 min on 16 vCPUs (Intel Xeon).", "PBEsol single point with band energies, 2 runs (80 atoms, 108 k-points, spin-polarised): 4.0 min (bands at 26 k-points) and 5.8 min (bands at 114 k-points) on 16 vCPUs (Intel Xeon).", "Together these used 219 vCPU-hours."]}}